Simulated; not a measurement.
{"formula": "C13H14FNO7S", "space_group": "P2_1", "property": "band gap", "method": {"name": "HSE06, without phonons or spin–orbit coupling, but for the values that name the coupling", "program": "dft", "known_error": "In our tests on crystals of molecules or rare-gas atoms, HSE06's gap was 2 to 4.6 eV narrower than our G₀W₀'s and 3.8 narrower than one measured band gap, though 0.3 above one edge of absorption."}, "notes": ["Coordinates of k are in the reciprocal axes of the conventional cell."], "values": {"band_gap_eV": 4.36, "gap_type": "indirect", "valence_top_at": "Γ", "conduction_bottom_at": "zone-boundary point k = (0.5, 0, −0.5)", "least_direct_gap_eV": 4.43, "least_direct_gap_at": "zone-boundary point k = (0.5, 0, −0.5)", "band_gap_with_spin_orbit_eV": 4.36}, "structure": {"cell": {"a": 6.487, "b": 12.396, "c": 8.456, "beta": 95.93}, "sites": [["C", "2a", 0.0902, 0, 0.1903], ["C", "2a", 0.1032, 0.025, 0.3498], ["C", "2a", 0.1098, 0.893, 0.1405], ["C", "2a", 0.1349, 0.9434, 0.4635], ["C", "2a", 0.1335, 0.8113, 0.2514], ["C", "2a", 0.144, 0.8352, 0.4142], ["C", "2a", 0.1615, 0.9695, 0.6327], ["C", "2a", 0.3264, 0.3948, 0.3718], ["C", "2a", 0.3386, 0.3071, 0.4745], ["C", "2a", 0.3437, 0.4999, 0.4282], ["C", "2a", 0.3665, 0.3246, 0.6374], ["C", "2a", 0.3739, 0.518, 0.5913], ["C", "2a", 0.3837, 0.4298, 0.6919], ["H", "2a", 0.0837, 0.1071, 0.3888], ["H", "2a", 0.1083, 0.8747, 0.015], ["H", "2a", 0.1464, 0.7279, 0.2153], ["H", "2a", 0.172, 0.7869, 0.6253], ["H", "2a", 0.1709, 0.3205, 0.1767], ["H", "2a", 0.1971, 0.0838, 0.7835], ["H", "2a", 0.2546, 0.4441, 0.1379], ["H", "2a", 0.3263, 0.2257, 0.4281], ["H", "2a", 0.289, 0.7182, 0.8828], ["H", "2a", 0.3301, 0.5675, 0.3465], ["H", "2a", 0.3742, 0.2582, 0.721], ["H", "2a", 0.3854, 0.5988, 0.6401], ["H", "2a", 0.4208, 0.3348, 0.161], ["H", "2a", 0.511, 0.6709, 0.9342], ["O", "2a", -0.0011, 0.701, 0.8649], ["O", "2a", 0.1313, 0.5691, 0.0633], ["O", "2a", 0.1716, 0.8994, 0.7375], ["O", "2a", 0.166, 0.7539, 0.5179], ["O", "2a", 0.1784, 0.0732, 0.6651], ["O", "2a", 0.235, 0.1138, 0.9672], ["O", "2a", 0.4347, 0.7237, 0.8665], ["N", "2a", 0.2923, 0.3743, 0.2009], ["S", "2a", 0.0447, 0.1025, 0.0477], ["F", "2a", 0.4096, 0.4467, 0.8502]], "relaxed_in": "r²SCAN+rVV10", "starting_structure": "a measured one from the Crystallography Open Database"}, "ground_state": {"method": "r²SCAN+rVV10", "program": "dft", "energy_above_hull_meV_per_atom": 184, "band_gap_eV": 3.55, "magnetic_order": "none"}, "notes_on_the_results": {"notes": ["Spin–orbit coupling doesn't change the gap in r²SCAN on this structure, and so is taken not to change HSE06's.", "The remaining notes are on the crystal's structure and ground state.", "Its volume ends 6% smaller than in the measured structure from which it began. The calculation leaves out thermal and zero-point expansion."]}, "run_times": {"this_property": ["HSE06 single point with band energies (74 atoms, 12 k-points, bands at 6 k-points): 53 s on 32 vCPUs (Intel Xeon).", "r²SCAN single point, 2 runs (74 atoms): 20 s (20 k-points) and 66 s (60 k-points) on 16 vCPUs (Intel Xeon).", "r²SCAN single point with band energies, 3 runs (74 atoms, 20 k-points): from 26 s (bands at 10 k-points) to 82 s (bands at 64 k-points) on 16 vCPUs (Intel Xeon), summing to 2.6 min.", "r²SCAN+SOC single point with band energies (74 atoms, 20 k-points, with a search for the band edges over many further k-points): 6.1 min on 16 vCPUs (Intel Xeon).", "Together these used 3.2 vCPU-hours.", "Of these, the runs added for a study of the band edges with spin–orbit coupling (methods run: r²SCAN, r²SCAN+SOC) used 2.7 vCPU-hours.", "A calculation may also rest on runs that weren't added for it."]}}